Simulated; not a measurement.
{"property": "XPS core-level shifts at a defect", "host": "monoclinic HfO₂", "formula": "HfO2", "space_group": "P2_1/c", "defect": "Br on a site of O", "symbol": "Br_O(+3)", "charge": 3, "series": ["Core-level shifts of Br in monoclinic HfO₂", "Core-level shifts of the host's atoms around a guest on a site of O in monoclinic HfO₂"], "method": "Every value is calculated by DFT, and not measured, in the plane-wave PAW program VASP 6.6.1. The cell has 144 sites, on a lattice from r²SCAN in our DFT code, with one mean-value k-point, a cutoff of 410 eV and the PAW files Br_GW, Hf_sv_GW and O. The start is the lowest state of this charge in an earlier search of many sites, shapes and spins, in r²SCAN and HSE06. Its relaxation is in the meta-GGA r²SCAN, as a closed shell. That state's bonds, charges and core levels are used to choose at most three atoms, within 5.5 Å of the defect. On that structure, r²SCAN, the screened hybrid HSE06 and the GGA PBEsol give each one's binding energy as the difference of two total energies (ΔSCF), without and with a whole core hole. Its electron leaves the cell, the valence electrons relax, and the atoms and the other core electrons are held. The hole has no spin, and there is no spin–orbit coupling. Such an energy holds a constant of the PAW file, so only its shift is given, from a reference in the same supercell. Our own code aligns each cell with the perfect one by its far atoms' core levels, and takes out the potential of a charged defect's images, as Kumagai and Oba's point charges (Phys. Rev. B 89, 195205) in the crystal's calculated static permittivity. Bader charges are from critic2, with the smooth valence density summed in the whole density's basins, so they can differ from all-electron ones. The warm-ups start from neutral atoms' density, which in a charged cell draws a harmless warning from VASP's mixer (BRMIX).", "definitions": "A positive shift is to a higher binding energy. It's that between two peaks of one sample, with one Fermi level, in the limit of few defects. A defect that moves the Fermi level also moves all the peaks together, which isn't counted. A charged defect's own potential is counted, with no screening by free carriers or by a nearby defect of the other sign. The initial-state part is from the Kohn–Sham core level in the ground state, and the screening part is the rest, which is negative where the electrons screen the hole better than at the reference. The final state is the one that an SCF with a closed shell reached, and there are no satellites, widths or intensities. Few atoms lie beside a dilute defect, so a shift doesn't show that its peak could be seen. A small v is a vacancy.", "lab_check": "This method missed its lab check, whose mark was a mean miss of 25%. On 36 shifts of a host's atom with one or two known bonds changed, r²SCAN's mean miss was 0.63 eV, or 56% of the measured shifts' mean size (59% in HSE06 and 52% in PBEsol). Of the 34 that were measured at 0.3 eV or more, it gave 33 the right sign and 1 almost no shift, but it gave the smaller shift of Si–H in silicon the wrong sign. All are lines of O, C, Si, Ge or As, so no metal's line was checked, and none was measured at a lone defect in a bulk crystal. They are of the same bond at a surface, at an interface or in a film, where its strain, screening and charge differ. Our shift was too large in 13 of the 14 where our defect was charged (mostly O–H), and too small in 15 of the 22 where it was neutral. On 6 shifts between two forms of a guest, mostly in heavily doped or implanted samples, r²SCAN's mean miss was 2.55 eV (89%), with every sign right. Most of that miss is from two shifts in SiO₂ between forms of opposite charge, which it made about 2.5 times too large.", "known_error": "In our tests in r²SCAN, a cell about twice as large moved 35 shifts at 16 charged defects by a mean 0.02 eV (1.5% of their mean size) and at most 0.08, and 12 shifts at 6 neutral ones by a mean 0.04 eV (6%) and at most 0.15, at a deep defect in silicon. A cutoff of 600 eV with harder PAW files for the light elements moved 20 shifts by a mean 0.01 eV (0.7%). Like atoms' core levels in the perfect cells differ by up to 0.04 eV, and mostly by under 0.01, so a shift of under 0.1 eV means little. Searching 47 defects again, with three times the random moves, found a state that was over 0.1 eV lower at 5 of their 154 stable charges (3%), all in oxides.", "notes": ["In our tests on a few gas molecules, this PAW file for Hf, with its frozen core, made Hf 4f shifts from the HfO₂ molecule's line about 0.3 eV (19%) larger than all-electron ΔSCF's in PySCF."], "lines": [{"line": "Br 3d", "atom": "Br1", "which": "the defect's own Br", "neighbours_in_r²SCAN": "2 O at 2.00 to 2.06 Å and 8 Hf at 2.55 to 3.51 Å", "Bader_charge_in_r²SCAN_e": 0.18, "against": "the line of Br_O(+1) in the same crystal", "shift_eV": {"r²SCAN": 2.12, "HSE06": 2.35, "PBEsol": 2.0}, "agreement_between_methods": "The three methods agree on the sign. They span 0.35 eV, or 16% of their mean size.", "parts_in_r²SCAN_eV": {"initial_state": 2.54, "screening": -0.42}, "alignment_and_images_included_in_r²SCAN_eV": 0.38, "reference_sites_in_r²SCAN": [{"neighbours": "4 Hf at 2.48 to 3.06 Å and 10 O at 2.62 to 3.20 Å", "Bader_charge_e": -0.57}]}, {"line": "Hf 4f", "atom": "Hf7", "which": "the Hf whose bonds the defect changes most, or one of several such, which is on or near a site of its own, 2.4 Å from the nearest part of the defect", "neighbours_in_r²SCAN": "6 O at 1.99 to 2.30 Å and 1 Br at 2.55 Å", "Bader_charge_in_r²SCAN_e": 2.55, "against": "the line of Hf in the perfect crystal", "shift_eV": {"r²SCAN": 0.8, "HSE06": 0.84, "PBEsol": 0.74}, "agreement_between_methods": "The three methods agree on the sign. They span 0.10 eV, or 13% of their mean size.", "parts_in_r²SCAN_eV": {"initial_state": 0.89, "screening": -0.09}, "alignment_and_images_included_in_r²SCAN_eV": 0.64, "reference_sites_in_r²SCAN": [{"neighbours": "7 O at 2.04 to 2.25 Å", "Bader_charge_e": 2.65}]}, {"line": "O 1s", "atom": "O2", "which": "the O whose bonds the defect changes most, or one of several such, which is on or near a site of its own, 2.0 Å from the nearest part of the defect", "neighbours_in_r²SCAN": "1 Br at 2.00 Å and 3 Hf at 2.16 to 2.31 Å", "Bader_charge_in_r²SCAN_e": -1.1, "against": "the line of O on the same kind of site in the perfect crystal", "shift_eV": {"r²SCAN": 1.38, "HSE06": 1.42, "PBEsol": 1.34}, "shift_from_the_mean_line_of_all_its_sites_eV": {"r²SCAN": 1.14, "HSE06": 1.16, "PBEsol": 1.1}, "agreement_between_methods": "The three methods agree on the sign. They span 0.08 eV, or 6% of their mean size.", "parts_in_r²SCAN_eV": {"initial_state": 2.12, "screening": -0.74}, "alignment_and_images_included_in_r²SCAN_eV": 0.64, "reference_sites_in_r²SCAN": [{"share": 0.5, "neighbours": "4 Hf at 2.14 to 2.25 Å", "Bader_charge_e": -1.35, "shift_from_the_mean_eV": 0.24}, {"is_this_atom's": true, "share": 0.5, "neighbours": "3 Hf at 2.04 to 2.14 Å", "Bader_charge_e": -1.29, "shift_from_the_mean_eV": -0.24}]}], "structure_in_r²SCAN": {"shape": "One Br lies between the sites, with 2 O at 2.00 to 2.06 Å and 3 Hf at 2.55 to 2.82 Å. A 3-fold site of O is empty, 1.52 Å from the Br. The empty site of O is of kind 2 of 2, which has 3 Hf at 2.04 to 2.14 Å in the perfect crystal.", "largest_force_eV_per_Å": 0.03, "triplet_above_the_closed_shell_at_this_structure_and_k_point_eV": 2.53, "nearest_and_most_shifted_atoms": {"columns": "atom, x, y and z (Å from the defect's middle), Bader charge (e), and initial-state shift (eV; Br 3d, Hf 4f and O 1s) from its own site in the perfect crystal, or for one of the defect's own atoms from its reference", "rows": ["Br1 0.035 0.359 -0.672 +0.18 +2.54", "O2 -0.566 2.204 -0.199 -1.10 +2.12", "O3 0.402 -1.262 -1.884 -1.12 +2.03", "Hf4 0.733 0.371 2.684 +2.63 +0.81", "O5 2.018 -0.849 1.527 -1.37 +0.96", "Hf6 1.286 -2.100 -0.076 +2.59 +0.87", "Hf7 -2.200 0.744 0.489 +2.55 +0.89", "O8 -1.064 1.262 2.177 -1.30 +0.93", "O9 -0.067 1.512 -3.036 -1.29 +0.50", "Hf10 1.686 0.371 -2.770 +2.64 +0.82", "O11 -0.607 -2.816 -0.207 -1.30 +0.79", "O12 -0.455 -1.198 3.200 -1.30 +0.60", "O13 2.287 1.831 -1.273 -1.35 +0.46", "O14 -2.526 -0.772 -0.970 -1.34 +0.60", "O15 1.744 1.831 1.365 -1.35 +0.66", "O16 2.721 -0.761 -1.058 -1.35 +0.59", "O17 -3.489 1.917 1.442 -1.31 +1.01", "O18 2.233 -3.446 -1.242 -1.32 +0.97"]}, "references": {"Br_O(+1)": "One Br lies 0.76 Å from a 3-fold site of O, with 3 Hf at 2.48 to 2.69 Å and 9 O at 2.62 to 3.05 Å. The site of O that holds Br is of kind 2 of 2, which has 3 Hf at 2.04 to 2.14 Å in the perfect crystal."}, "primitive_cell_Å": ["5.1136 0.0000 -0.0068", "0.0000 5.1816 0.0000", "-0.8647 0.0000 5.2237"], "supercell_matrix": [[-1, 2, -1], [1, 2, 1], [2, -1, -1]], "nearest_image_Å": 12.4}, "run_times": ["r²SCAN relaxation in VASP, with core levels and a triplet's single point, 2 runs (144 atoms): 938 to 1,555 s each on 16 vCPUs (Intel Xeon).", "r²SCAN relaxation of the perfect cell in VASP, with core levels and Bader charges (144 atoms): 341 s on 16 vCPUs (AMD EPYC).", "r²SCAN single point in VASP, and its Bader charges in critic2, 3 runs (144 atoms): 273 to 314 s each on 16 vCPUs (AMD EPYC, Intel Xeon).", "r²SCAN single points without a core hole and with each, in VASP, from a semilocal warm-up, 4 runs (144 atoms): 281 to 891 s each on 16 vCPUs (AMD EPYC, Intel Xeon).", "HSE06 single point without a core hole, in VASP, from a semilocal warm-up, 3 runs (144 atoms): 1,096 to 2,026 s each on 16 vCPUs (Intel Xeon).", "HSE06 single point with a core hole, in VASP, from a semilocal warm-up, 7 runs (144 atoms): 1,254 to 1,884 s each on 16 vCPUs (AMD EPYC, Intel Xeon).", "PBEsol single points without a core hole and with each, in VASP, from a semilocal warm-up, 4 runs (144 atoms): 348 to 549 s each on 16 vCPUs (AMD EPYC, Intel Xeon).", "PBEsol single point without a core hole, in VASP, from a semilocal warm-up (144 atoms): 222 s on 16 vCPUs (AMD EPYC)."]}